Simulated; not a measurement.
{"formula": "ZnCr2O4", "space_group": "Fd-3m", "property": "the optical frequencies, with the atoms that move in each", "method": {"name": "lattice dynamics at Γ, starting from the crystal as relaxed in vdW-DF-cx", "program": "VASP 6.6.1", "run_in": "vdW-DF-cx", "as_run": ["VASP calculated the vibrations at Γ from displacements in vdW-DF-cx, for the relaxed crystal, in its magnetic order and averaged over that order's domains."], "in_general": "The harmonic frequencies at the zone centre of the primitive cell are calculated in the ground state's own method and magnetic order, for a metal or an insulator. They leave out the longitudinal shift, anharmonicity and the rest of the zone, so they can't show that a crystal is stable. Against 15 or more crystals' measurements, r²SCAN's and HSE06's highest frequency was typically 2 or 3% off, more if soft. Our DFT code gives the force constants, or VASP the forces on displaced atoms, from which our own scripts take them. The scripts impose the crystal's symmetry and the acoustic sum rule, and find the modes."}, "values": {"lowest_optical_vibration_at_Γ_in_cm⁻¹": 164, "highest_vibration_at_Γ_without_the_longitudinal_shift_in_cm⁻¹": 666}, "structure": {"origin_choice": 2, "cell": {"a": 8.293}, "sites": [["Zn", "8a", 0.125, 0.125, 0.125], ["Cr", "16d", 0.5, 0.5, 0.5], ["O", "32e", 0.2611, 0.2611, 0.2611]], "relaxed_in": "vdW-DF-cx", "starting_structure": "a measured one from the Crystallography Open Database"}, "notes_on_the_results": {"notes": ["VASP calculated the vibrations at Γ from displacements in vdW-DF-cx, for the relaxed crystal, in its magnetic order and averaged over that order's domains.", "Optical vibrations at Γ in cm⁻¹, each with the element that has the largest share of its kinetic energy: 164 (×3, 50% Zn), 179 (×3, 95% Zn), 199 (×3, 77% Cr), 279 (×2, 95% Cr), 335 (×3, 66% Cr), 394 (90% Cr), 424 (×3, 100% O), 441 (×2, 100% O), 451 (×3, 77% O), 469 (×2, 95% O), 483 (×3, 65% O), 495 (×3, 97% O), 584 (×3, 98% O), 603 (×3, 79% O), 644 (90% O), 666 (100% O). In a polar crystal these are the transverse frequencies.", "Each element's frequency in cm⁻¹, if one of its atoms moved in every primitive cell, all in step, with the other atoms held, as a root mean square over sites and directions: Zn 206, Cr 329 and O 490. The root mean square of all the frequencies at Γ, with the three acoustic ones as zero, is 418 cm⁻¹."]}, "run_times": {"this_calculation": ["VASP, vdW-DF-cx forces in one displaced cell for Γ phonons, 11 runs (28 atoms, 64 k-points, spin-polarised): 13 to 24 min each on 16 vCPUs (AMD EPYC), summing to 3.3 h."]}}